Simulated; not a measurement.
{"material": "amorphous In₁₈Ag₁₄Te₆₈", "family": "infrared chalcogenide glasses", "design": {"base": "Te", "second": "In", "second_percent": 18, "third": "Ag", "third_percent": 14, "fourth": null, "fourth_percent": 0}, "nominal_atomic_percent": {"Ag": 14.0, "In": 18.0, "Te": 68.0}, "method": "One cell of this glass, which learned potentials quenched from the melt and DFT then relaxed. One cell's values scatter about the glass's. The melts were cooled under a load, which was chosen to bring six trial glasses near their measured densities. So fast a quench leaves more disorder than a real glass has, and the composition may really crystallise or unmix. VASP then calculated the cells in r²SCAN+rVV10 at one k-point, without spin. A cell counts as relaxed if no force is over 0.15 eV/Å. A learned potential proposes how the ions follow a strain or a field, and directions in which it slides are pinned. That can leave one cell's modulus a fifth too high. The moduli are Voigt's averages, an upper bound. Neighbours are counted within 0.4 Å of the sum of their covalent radii but not across four-membered rings, and their means are over the atoms. The mean bond length averages each kind of bond's median. The formation energy is from the elements' crystals and molecules, whose runs had their own cutoff and k-meshes, with no correction. The electrons' responses are plain r²SCAN's. The spectrum is of independent electrons on a finer mesh, with the empty bands raised by HSE06's shift. Tauc's line is fitted where α is 100,000 to 400,000 per cm. The index is at 1550 nm, from that spectrum alone. The index leaves out the defects' absorption, below the Tauc gap or under 0.25 eV in r²SCAN. A nearly gapless cell's index can be a fifth from the others'.", "check_against_measurements": {"summary": "Against measurements on chalcogenide films and glasses, this method's mean error, and its root-mean-square error in a change, were: density 3% low and 4% (32 cases, and 1 with no value); Young's modulus 14% low and 20% (32 cases); index 7% high and 11% (18 cases); dielectric constant κ 4% high and 24% (8 cases, and 2 with no value); Tauc gap 22% low and 29% (27 cases). Over amorphous materials of all sorts, they were 1% high and 2% for 50 bond lengths, and 1% high and 13% for 53 coordination numbers. Between like materials the Tauc gap did no better than predicting no change. There were too few cases to judge dielectric constant κ. No formation energy or thermal conductivity was compared.", "properties": {"density": {"bar": "met", "least_change_taken_as_resolved": "10%"}, "Young's modulus": {"bar": "missed, with an error in a change of 20%, against a bar of 13% and 44% for predicting no change", "least_change_taken_as_resolved": "22%"}, "refractive index": {"bar": "missed, with an error in a change of 11%, against a bar of 3.5% and 22% for predicting no change", "least_change_taken_as_resolved": "13%"}, "mean bond length": {"bar": "missed, with an error in a change of 2.7% among films, against a bar of 2% and 22% for predicting no change", "least_change_taken_as_resolved": "4%"}, "mean coordination number": {"bar": "missed, with an error in a change of 13% (15% among films), against a bar of 10% and 69% for predicting no change", "least_change_taken_as_resolved": "17%"}}, "failed": {"Tauc gap, between like materials": "an error in a change of 29%, against a bar of 9% and 24% for predicting no change"}}, "atoms_in_the_cell": {"Ag": 14, "In": 18, "Te": 68}, "density_g_per_cm3": 6.23, "youngs_modulus_gpa": 29.238, "mean_coordination": 3.5, "mean_bond_length_angstrom": 2.861, "formation_energy_ev_per_atom": -0.124, "refractive_index": 4.713, "tauc_gap_ev": 0.527, "bulk_modulus_gpa": 24.839, "shear_modulus_gpa": 11.213, "hse06_gap_between_levels_at_gamma_ev": 0.419, "failures": ["It gave no response to a field. Its gap in r²SCAN is under 0.25 eV, which is too narrow for a finite field."], "structure_from_the_learned_potential": {"cubic_cell_side_angstrom": 14.679, "positions_angstrom": {"Ag": [[4.31, 2.372, 3.054], [7.031, 3.915, 13.826], [6.04, 7.898, 7.553], [3.793, 7.886, 14.399], [9.369, 9.231, 3.469], [9.528, 12.533, 14.575], [3.506, 3.955, 5.496], [0.245, 4.315, 1.48], [11.866, 10.417, 2.695], [0.649, 3.408, 4.681], [1.118, 6.277, 5.362], [3.326, 7.264, 2.383], [12.858, 0.371, 6.331], [13.449, 7.171, 7.158]], "In": [[1.454, 10.803, 1.975], [2.206, 5.276, 11.584], [7.148, 2.315, 7.54], [8.566, 1.838, 1.823], [3.524, 10.912, 10.598], [1.122, 2.482, 13.237], [7.642, 8.127, 13.897], [4.621, 12.025, 6.526], [8.524, 11.367, 7.317], [7.072, 6.192, 3.202], [12.956, 13.048, 12.033], [9.752, 6.694, 9.692], [10.887, 14.275, 3.061], [10.52, 2.125, 9.234], [8.611, 0.276, 12.259], [14.387, 2.777, 9.443], [2.822, 14.349, 3.836], [10.73, 5.727, 1.261]], "Te": [[1.457, 8.939, 11.348], [12.128, 8.172, 0.567], [3.634, 12.522, 1.895], [0.377, 11.494, 8.232], [2.24, 2.543, 10.645], [6.672, 13.376, 8.021], [5.258, 2.136, 12.69], [6.807, 11.042, 13.602], [5.513, 0.487, 4.556], [13.687, 13.856, 3.944], [2.676, 13.749, 13.165], [0.037, 5.043, 13.433], [5.392, 6.041, 5.465], [7.287, 9.771, 9.706], [11.037, 10.583, 8.611], [3.974, 9.788, 8.075], [5.688, 11.06, 4.13], [2.274, 13.513, 6.463], [9.795, 6.459, 3.791], [1.239, 8.33, 0.742], [12.609, 8.226, 12.441], [3.48, 2.667, 0.15], [13.372, 9.048, 4.622], [7.934, 2.31, 10.312], [3.128, 8.135, 4.987], [6.575, 3.725, 1.92], [11.652, 5.55, 11.45], [0.639, 1.194, 2.871], [1.211, 10.327, 4.782], [14.146, 9.06, 9.368], [12.3, 3.454, 1.584], [2.78, 13.607, 10.432], [10.021, 2.011, 14.028], [10.579, 2.358, 3.87], [6.143, 14.311, 13.496], [10.126, 12.671, 11.781], [0.097, 14.636, 13.802], [14.228, 10.783, 13.25], [9.087, 5.679, 13.633], [10.706, 8.085, 7.373], [8.121, 4.828, 6.717], [5.789, 7.462, 11.641], [10.602, 14.46, 7.676], [2.6, 4.493, 2.847], [0.339, 1.821, 6.947], [7.471, 9.402, 5.579], [4.541, 5.5, 13.263], [13.805, 5.541, 9.574], [13.591, 11.946, 1.194], [8.712, 0.688, 5.793], [9.735, 9.787, 0.714], [10.783, 4.384, 7.627], [4.074, 10.442, 13.407], [11.652, 14.525, 0.283], [4.494, 1.745, 6.903], [13.623, 13.678, 9.396], [10.253, 11.876, 4.604], [1.848, 4.895, 7.651], [3.156, 6.629, 9.322], [6.019, 8.23, 1.601], [9.57, 9.184, 11.238], [6.606, 12.256, 10.869], [7.004, 5.994, 9.401], [8.085, 13.782, 2.089], [12.456, 1.657, 11.137], [14.146, 6.776, 3.025], [13.168, 5.179, 5.176], [12.595, 11.596, 6.288]]}}, "structure_relaxed_by_dft": {"cubic_cell_side_angstrom": 14.837, "positions_angstrom": {"Ag": [[4.297, 2.441, 3.023], [6.981, 4.075, 14.111], [6.148, 8.07, 7.698], [3.893, 8.133, 14.561], [9.56, 9.293, 3.554], [9.629, 12.63, 14.748], [3.58, 4.127, 5.633], [0.28, 4.269, 1.721], [12.008, 10.489, 2.715], [0.84, 3.479, 4.799], [1.122, 6.406, 5.472], [3.437, 7.533, 2.392], [13.031, 0.6, 6.302], [13.161, 6.656, 7.305]], "In": [[1.412, 10.898, 2.108], [2.234, 5.257, 11.846], [7.163, 2.29, 7.58], [8.636, 1.903, 1.803], [3.708, 11.043, 10.669], [1.237, 2.405, 13.368], [7.86, 8.242, 13.979], [4.701, 12.046, 6.546], [8.743, 11.581, 7.231], [7.103, 6.312, 3.216], [13.086, 13.152, 12.209], [9.858, 6.723, 9.851], [10.877, 14.479, 3.076], [10.601, 2.176, 9.325], [8.637, 0.206, 12.401], [14.591, 2.862, 9.504], [2.909, 14.451, 3.799], [10.796, 5.805, 1.252]], "Te": [[1.494, 8.993, 11.467], [12.319, 8.231, 0.673], [3.61, 12.597, 1.846], [0.255, 11.646, 8.454], [2.305, 2.58, 10.753], [6.759, 13.464, 8.01], [5.405, 2.144, 12.867], [7.046, 11.177, 13.592], [5.54, 0.559, 4.553], [13.811, 14.049, 3.856], [2.481, 13.484, 13.382], [0.12, 4.955, 13.753], [5.447, 6.246, 5.543], [7.527, 9.86, 9.769], [11.185, 10.749, 8.631], [3.986, 9.832, 8.141], [5.905, 11.082, 4.201], [2.292, 13.459, 6.359], [9.863, 6.485, 3.804], [1.321, 8.48, 0.737], [12.683, 8.268, 12.671], [3.594, 2.54, 0.116], [13.383, 9.068, 4.653], [7.982, 2.238, 10.37], [3.038, 8.349, 4.998], [6.626, 3.781, 2.022], [11.794, 5.547, 11.609], [0.731, 1.252, 2.938], [1.108, 10.451, 4.946], [14.312, 9.171, 9.554], [12.434, 3.515, 1.526], [2.707, 13.661, 10.596], [10.102, 1.992, 14.129], [10.77, 2.487, 3.768], [6.142, 14.395, 13.568], [10.253, 12.818, 11.868], [0.053, 14.782, 13.941], [14.284, 10.807, 13.398], [9.179, 5.669, 13.775], [10.791, 8.16, 7.534], [8.053, 4.88, 6.79], [5.876, 7.603, 11.773], [10.757, 14.726, 7.629], [2.688, 4.672, 2.98], [0.474, 1.825, 7.024], [7.655, 9.465, 5.658], [4.61, 5.685, 13.449], [13.964, 5.652, 9.786], [13.729, 12.118, 1.294], [8.823, 0.776, 5.782], [9.854, 9.923, 0.782], [10.772, 4.45, 7.694], [4.288, 10.669, 13.499], [11.666, 14.655, 0.272], [4.467, 1.792, 6.895], [13.692, 13.936, 9.565], [10.365, 12.048, 4.622], [1.86, 5.098, 7.788], [3.034, 6.795, 9.624], [6.156, 8.365, 1.546], [9.76, 9.21, 11.428], [6.739, 12.385, 10.798], [7.048, 6.086, 9.516], [8.074, 14.02, 2.09], [12.601, 1.696, 11.181], [14.342, 6.913, 3.042], [13.391, 5.119, 5.052], [12.744, 11.721, 6.391]]}}, "run_times": ["melt and quench on the learned potential PET-MAD-S 1.6 (with VASP's single points, to correct its pressure), 6 runs (100 atoms): 2,745 to 2,847 s each on 4 vCPUs (Intel Xeon).", "r²SCAN+rVV10 relaxation in VASP, 6 runs (100 atoms): 591 to 1,296 s each on 16 vCPUs (AMD EPYC, Intel Xeon).", "a step, with no result, 4 runs: 149 to 7,457 s each on 16 vCPUs (AMD EPYC, Intel Xeon).", "r²SCAN+rVV10 elastic constants in VASP, 6 runs (100 atoms): 646 to 1,343 s each on 16 vCPUs (AMD EPYC).", "HSE06 levels in VASP, 4 runs (100 atoms): 225 to 340 s each on 16 vCPUs (AMD EPYC).", "r²SCAN optical spectrum in VASP, 4 runs (100 atoms): 577 to 772 s each on 16 vCPUs (AMD EPYC, Intel Xeon)."]}